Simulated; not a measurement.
{"series": "A molecule breaks one of its bonds on a bare surface (the surface: a free monolayer of MoSe₂)", "what_changes": "the etchant", "about": "These values are gathered from the members' own records, and the series may have further members that aren't given here. A pair of members is compared in the methods that have both. The methods disagree on it if two put it in opposite orders, each by more than any stated margin, and it's otherwise too close to tell if one is within that margin. Signs are counted likewise. A percentage is null where the mean size is within the margin. Agreement between methods doesn't show that they're right.", "quantities": [{"quantity": "the largest rise on the whole way from the reactants to the products, any desorption included, in eV", "methods_and_checks": ["Plane-wave PAW DFT on slabs in VASP 6.6.1, with no zero-point terms. A learned potential proposed the structures, r²SCAN+rVV10 converged them, and any other method is a single point on those. This sort of step hasn't been checked against measurements. Where 17 saddles from the same search were set against experiments, mostly for small molecules on silicon and metals, r²SCAN+rVV10's energy from the gas was off by 0.38 eV on average (70% of their mean size), and too low in 16. These checks, and any counts of repeated searches, are from calculations in our DFT code, another code. The quickest 26 of 28 steps that were searched afresh in both codes had the same sort of outcome, though in one a search found only a part of the path. Their r²SCAN+rVV10 barriers and other energies differed by a mean 0.018 eV (under 2%), and by at most 0.05 eV but for two reaction energies (0.13 and 0.28 eV), whose searches probably found different products. The other 2 weren't compared. RPBE has no dispersion term, so can put a state that dispersion binds, as it does a large adsorbed molecule, far too high. The methods' agreement is therefore also counted without it."], "members": [{"member": "ClF₃", "r²SCAN+rVV10": 0.23, "HSE06-D3(BJ)": 0.41, "rev-vdW-DF2": 0.13, "RPBE": 0.04}, {"member": "F₂", "note": "No saddle was found.", "r²SCAN+rVV10": 0.0}]}, {"quantity": "the reaction energy, in eV", "methods_and_checks": ["Plane-wave PAW DFT on slabs in VASP 6.6.1, with no zero-point terms. A learned potential proposed the structures, r²SCAN+rVV10 converged them, and any other method is a single point on those. This sort of step hasn't been checked against measurements. Where 17 saddles from the same search were set against experiments, mostly for small molecules on silicon and metals, r²SCAN+rVV10's energy from the gas was off by 0.38 eV on average (70% of their mean size), and too low in 16. These checks, and any counts of repeated searches, are from calculations in our DFT code, another code. The quickest 26 of 28 steps that were searched afresh in both codes had the same sort of outcome, though in one a search found only a part of the path. Their r²SCAN+rVV10 barriers and other energies differed by a mean 0.018 eV (under 2%), and by at most 0.05 eV but for two reaction energies (0.13 and 0.28 eV), whose searches probably found different products. The other 2 weren't compared. RPBE has no dispersion term, so can put a state that dispersion binds, as it does a large adsorbed molecule, far too high. The methods' agreement is therefore also counted without it. A member's note names its product. In a plain one just one of the gas's bonds has parted, no halogen has taken the site of one of the surface's anions, and no two of those have bonded. A product that has reacted further can lie far lower, and so doesn't compare with plain ones."], "members": [{"member": "ClF₃", "note": "Its path ends as ClF₂ (near the surface, with no covalent bond to it) + F (on 1 Se), where the ClF₂ is held as an anion, with a Bader charge of -0.8.", "r²SCAN+rVV10": -0.9, "HSE06-D3(BJ)": -0.86, "rev-vdW-DF2": -1.04, "RPBE": -0.38}, {"member": "F₂", "note": "Its path ends as 2 F (together on 1 Se).", "r²SCAN+rVV10": -2.18, "HSE06-D3(BJ)": -1.93, "rev-vdW-DF2": -2.15, "RPBE": -1.53}], "agreement": {"margin": 0.03, "all methods but RPBE": {"on_each_member's_sign": {"agree": 2, "disagree": 0}, "on_each_pair's_order": {"agree": 1, "disagree": 0}}, "all methods": {"on_each_member's_sign": {"agree": 2, "disagree": 0}, "on_each_pair's_order": {"agree": 1, "disagree": 0}}, "HSE06-D3(BJ) against r²SCAN+rVV10": {"on_each_member's_sign": {"agree": 2, "disagree": 0}, "on_each_pair's_order": {"agree": 1, "disagree": 0}, "mean_difference": 0.145, "mean_absolute_difference_as_percent_of_the_mean_size": 9.4, "mean_absolute_difference_in_changes_between_members_as_percent_of_their_mean_size": 16.4}, "rev-vdW-DF2 against r²SCAN+rVV10": {"on_each_member's_sign": {"agree": 2, "disagree": 0}, "on_each_pair's_order": {"agree": 1, "disagree": 0}, "mean_difference": -0.055, "mean_absolute_difference_as_percent_of_the_mean_size": 5.5, "mean_absolute_difference_in_changes_between_members_as_percent_of_their_mean_size": 13.3}, "RPBE against r²SCAN+rVV10": {"on_each_member's_sign": {"agree": 2, "disagree": 0}, "on_each_pair's_order": {"agree": 1, "disagree": 0}, "mean_difference": 0.585, "mean_absolute_difference_as_percent_of_the_mean_size": 38.0, "mean_absolute_difference_in_changes_between_members_as_percent_of_their_mean_size": 10.2}}}]}